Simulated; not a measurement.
{"formula": "Sc4Cr2In3C3", "space_group": "C2/c", "property": "magnetic ground state among collinear orders", "method": {"name": "r²SCAN", "program": "dft", "known_error": "On metals of V to Ni other than oxides and halides in our tests, it told rightly whether a magnet has a net moment or is an antiferromagnet in 82 of 96, made strong magnets' net moments 14% too large on average, and gave moments to 13 of 22 that have no magnetic order. Its competing phases and elements may have used any of our builds. Put on one zero, their energies agreed within 0.13 meV per atom in nine of ten, but about one magnetic run in fifty ended in another state."}, "notes": ["The moments are spins alone, and a site's is that within a sphere whose radius is about 0.4 of its atom's shortest bond.", "r²SCAN puts the magnetic metals Cr, Fe and Co too low in energy beside many of their compounds, so one that has been made can seem unstable, most of all where that element is among its competing phases.", "Plain r²SCAN's moments in the antiferromagnetic metals that we tested were about right where the measured ones are large, but 1 to 2 μB too high where those are about 2 μB or less. Plain r²SCAN also gives moments, small or large, to many metals that have no magnetic order."], "caution": "Some of these results are doubtful; see the notes after them.", "structure": {"cell": {"a": 9.676, "b": 5.592, "c": 14.965, "beta": 102.61}, "sites": [["Sc", "8f", 0.1119, 0.0769, 0.0836], ["Sc", "8f", 0.2187, 0.086, 0.4164], ["Cr", "8f", 0.0634, 0.4132, 0.9317], ["In", "4e", 0, 0.8887, 0.25], ["In", "8f", 0.1531, 0.4293, 0.2483], ["C", "4c", 0.25, 0.25, 0], ["C", "8f", 0.0787, 0.264, 0.5]], "relaxed_in": "r²SCAN", "starting_structure": "a calculated one from the Open Quantum Materials Database"}, "values": {"magnetic_order": "antiferromagnetic", "kind_of_order_is_decided_in_this_method": true, "net_moment_μB_per_formula_unit": 0.0, "site_moments_μB": {"Cr": [2.01, -2.01]}, "list_of_orders": [{"order": "the ground state's order (spins opposed in all of the Cr–Cr pairs at 2.76 Å, all at 4.07 Å and all at 5.27 Å)", "energy_meV_per_magnetic_atom": -67}, {"order": "spins opposed in all of the Cr–Cr pairs at 2.76 Å, none at 4.07 Å and 1/3 at 5.27 Å", "energy_meV_per_magnetic_atom": -55}, {"order": "spins opposed in none of the Cr–Cr pairs at 2.76 Å, all at 4.07 Å and 1/3 at 5.27 Å", "energy_meV_per_magnetic_atom": -43}, {"order": "spins opposed in all of the Cr–Cr pairs at 2.76 Å, none at 4.07 Å and 2/3 at 5.27 Å", "energy_meV_per_magnetic_atom": -42}, {"order": "parallel spins", "energy_meV_per_magnetic_atom": 0}]}, "ground_state": {"method": "r²SCAN", "program": "dft", "energy_above_hull_meV_per_atom": 38}, "notes_on_the_results": {"notes": ["By their coarse meshes of k-points, the list's energies can be several meV off.", "Spins are opposed in all of the Cr–Cr pairs at 2.78 Å. The spins form alternating (1 0 −1) layers, 2.1 to 2.3 Å apart.", "This is the lowest state found from 16 collinear starts. The list's distances and energies, per Cr, are from rougher runs with fewer k-points, on the structure relaxed from parallel spins. With the two compared states relaxed and with the full k-points, this state lies 99 meV per Cr below parallel spins. The list leaves out further states, from −41 up."]}}